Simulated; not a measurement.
{"formula": "Sr2Ca3Ge4", "space_group": "P2_1/c", "property": "orbital make-up of the electronic states", "method": {"name": "r²SCAN, with Löwdin's projections of the states", "program": "our DFT code", "known_error": "In our tests on 61 crystals, our DFT code and VASP agreed within 0.05 eV on a centre and 1 point on a share nine times in ten, but another choice of orbitals often changes a share by 10 to 60% of itself, and typically moves a centre by 0.1 eV, or by 0.3 for an early metal's d and 0.7 for a metal's p."}, "notes": ["Our DFT code projects the states on free atoms' orbitals, made orthogonal by Löwdin's method, and our own script averages over energy, so counts and shares are approximate.", "A shell's centre is the mean energy of the middle 80% of its filled states, over all its element's atoms, and its marks are the means around their 10% and 90% points. Its count includes its share of the bonds, so a formally empty shell has one too.", "Energies are from the Fermi level, and states are counted down to −17 eV. A shell may have gaps between its marks, so its centre is a mean and needn't be a level. Weight in a distant band can pull a mark far out, and the centre too.", "Densities of states are of both spins, and are converged to about 5%, except beside narrow peaks and in dips. Those at the Fermi level are averaged over about 0.1 eV, so beside a steep edge they take in its tail.", "The rest of the states lies in shells that aren't named, such as most elements' outer s, or in no orbital, as between the atoms. Most metals' empty p shells aren't projected on, so their neighbours' counts and shares take in part of that weight.", "The empty d shells of Sr and Ca are projected on for the shares, and not for the counts.", "The d shells of Sr and Ca are wide enough to take in part of the neighbours' states, so their weight at the Fermi level can be too high."], "caution": "The crystal's structure or ground state is in some doubt; see the notes after the results.", "values": {"filled_shells": {"Ge 4s": {"electrons_per_atom": 1.6, "centre_eV": -7.75, "lower_mark_eV": -9.2, "upper_mark_eV": -5.4}, "Ge 4p": {"electrons_per_atom": 3.8, "centre_eV": -1.48, "lower_mark_eV": -3.6, "upper_mark_eV": -0.2}}, "states_at_the_fermi_level_per_eV_per_atom": 0.82, "mean_states_per_eV_per_atom_in_ranges_from_the_fermi_level": {"−1.5 to 0 eV": 0.72, "−0.3 to 0 eV": 0.97, "0 to 0.3 eV": 0.56, "0 to 1.5 eV": 0.24}, "shares_at_the_fermi_level_percent": {"Ge 4p": 58, "Ca 3d": 21, "Sr 4d": 17, "the rest": 4}, "states_at_the_fermi_level_per_eV_per_atom_of_its_element": {"Sr 4d": 0.62, "Ca 3d": 0.52, "Ge 4s": 0.006, "Ge 4p": 1.06}}, "structure": {"cell": {"a": 8.241, "b": 8.087, "c": 7.802, "beta": 105.58}, "sites": [["Sr", "4e", 0.3009, 0.1759, 0.4159], ["Ca", "2a", 0, 0, 0], ["Ca", "4e", 0.2552, 0.6796, 0.2497], ["Ge", "4e", 0.003, 0.612, 0.888], ["Ge", "4e", 0.4251, 0.5278, 0.6181]], "relaxed_in": "r²SCAN", "starting_structure": "a calculated one from the Alexandria database"}, "ground_state": {"method": "r²SCAN", "program": "our DFT code", "energy_above_hull_meV_per_atom": 20, "magnetic_order": "ferromagnetic", "kind_of_order_is_decided_in_this_method": false}, "notes_on_the_results": {"notes": ["Within 1.5 eV of the Fermi level the density of states, per eV and atom and averaged over about 0.1 eV, is highest (0.99) at −0.15 eV. It stays above half of that from −0.72 to +0.18 eV. Unaveraged, it is under 0.002, as in a gap or a very light band, from about +0.63 to +1.28 eV.", "The remaining notes are on the crystal's structure and ground state.", "The magnetic order is undecided, since a rougher run with opposed spins, which are slight within the atomic spheres, ended near or below parallel spins and wasn't followed up. DFT often gives a metal weak moments that the real one lacks, so this one's may not be real."]}, "run_times": {"this_property": ["Our DFT code, r²SCAN single point with density of states, 2 runs (18 atoms, 5×5×5 k-mesh, 648-point k-mesh for the density of states, spin-polarised): 3.6 to 4.5 min each on 16 vCPUs (AMD EPYC).", "Of these, the runs added for the analysis of the shells (methods run: r²SCAN) used 72 vCPU-minutes.", "Of these, the runs added for the analysis of the Fermi level (methods run: r²SCAN) used 57 vCPU-minutes.", "A calculation may also rest on runs that weren't added for it."]}}